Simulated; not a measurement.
{"formula": "CaAg2Au8", "space_group": "C2/m", "property": "optical response and colour of a metal", "method": {"name": "r²SCAN", "program": "dft", "known_error": "In our tests on 21 metals, its reflectance near 633 nm missed the measured one by 4 percentage points in the median, but by 19 to 28 in copper, TiN and AuAl₂, and in an earlier test by 38 in VN."}, "notes": ["The spectrum is that of independent particles, without local fields or spin–orbit coupling. The free electrons' damping isn't calculated, but taken as 0.1 eV. The transitions between bands are smeared by 0.1 eV, and their lifetimes, which would smooth peaks and dips, are left out.", "A reflectance is a flat surface's at normal incidence, and the colour is that of its mirror reflection in daylight. They and ε are means over polarisations. The film is free-standing and has that mean ε, and the sunlight is AM1.5G. The sphere is far smaller than the wavelength, and a value for a range is a mean over photon energy.", "r²SCAN puts the filled d bands of Au too high, so any transitions from them begin too low, in a true metal by some tenths of an eV.", "The lowest plasmon is taken as the first energy at which ε₁ rises through zero with an ε₂ under 2, or under 5 if that zero is sharp."], "structure": {"cell": {"a": 15.175, "b": 4.129, "c": 6.621, "beta": 105.41}, "sites": [["Ca", "2a", 0, 0, 0], ["Ag", "4i", 0.2741, 0, 0.3671], ["Au", "4i", 0.0935, 0, 0.4545], ["Au", "4i", 0.1842, 0, 0.9139], ["Au", "4i", 0.36, 0, 0.812], ["Au", "4i", 0.451, 0, 0.2804]], "relaxed_in": "r²SCAN", "starting_structure": "a calculated one from the Alexandria database"}, "values": {"unscreened_plasma_energy_of_free_electrons_eV": 5.92, "least_unscreened_plasma_energy_over_polarisations_eV": 5.47, "polarisation_of_plasmon_and_onset": "in the direction in which the crystal conducts best", "lowest_plasmon_eV": null, "interband_onset_eV": null, "reflectance_percent": {"450 nm": 47, "550 nm": 71, "633 nm": 79, "650 nm": 80}, "permittivity_at_633_nm": {"ε1": -14, "ε2": 8.3}, "interband_ε2": {"0.5 eV": 97, "0.75 eV": 65, "1 eV": 45, "1.25 eV": 30, "1.5 eV": 18, "2 eV": 7.5, "3 eV": 7.4, "5 eV": 4.9}, "plasmonic_quality_−ε1/ε2_at_633_nm": 1.7, "colour_CIELAB": {"L*": 87, "a*": 2, "b*": 21, "C*": 21}, "sunlight_absorbed_by_an_opaque_piece_percent": 26, "daylight_through_a_10_nm_film_percent": 45, "width_of_hyperbolic_range_eV": 0.0, "absorption_of_a_small_sphere_in_water_um2_per_um3": {"400 to 700 nm": 30, "700 to 1350 nm": 2.5}, "mean_interband_ε2_from_800_to_2500_nm": 47}, "ground_state": {"method": "r²SCAN", "program": "dft", "energy_above_hull_meV_per_atom": 38, "magnetic_order": "none"}, "notes_on_the_results": {"notes": ["The free electrons' plasma energy is 5.92 eV (6.2 at 36° from a, 6.1 along b and 5.5 at 52° from c). The plasmon is given for light polarised in the direction in which the crystal conducts best. That polarisation's ε₁ first rises through zero at 6.99 eV, but with an ε₂ of 3.6 that is too damped to count as a plasmon. With such a loss a zero counts only if its width is under a fifth of its energy, and this one's width is more than that energy. That polarisation has no plasmon up to 23 eV.", "Up to 8 eV, the mean ε₂ of the transitions between bands has a local peak of 7.4 at 3.0 eV. For light polarised in the direction in which the crystal conducts best, the ε₂ of the transitions between bands is already over 1 at 0.3 eV, the lowest energy that is looked at, so no onset is given.", "At 633 nm, depending on the polarisation, the reflectance runs from 77 to 80%, a contrast of 4 points by the unrounded values.", "The absorption of a small sphere of it in water has no strong, clear peak between 0.5 and 5 eV, but rises to 76 μm² per μm³ by 5 eV. The sphere's plasmon needs ε₁ near −3.5 and a small ε₂.", "From 5.16 eV to 7.00 eV, ε₁ is negative for one polarisation and positive for another, and that is the widest of several such stretches. But to count as hyperbolic it has to be larger in size than ε₂ in both, and no such range is 0.05 eV wide. Within that stretch it comes nearest at 5.48 eV, where ε is −0.41 + 5.1i at 9° from a and 0.32 + 4.5i along b."]}, "run_times": {"this_property": ["r²SCAN single point with independent-particle optics (11 atoms, 336 k-points, 166 bands, k·p interpolation between the k-points): 98 s on 16 vCPUs (Intel Xeon)."]}}